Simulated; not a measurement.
{"formula": "HoAl3(BO3)4", "space_group": "R32", "property": "point defect", "of": {"defect": "Si on Al's site"}, "method": {"name": "r²SCAN supercell at one k-point, searched from several starting structures in PBEsol, relaxed in VASP, given its energies by single points in our DFT code, corrected for its size, and set against HSE06's band edges", "program": "VASP 6.6.1 for the supercells' structures, with our DFT code for their energies, our DFT code for the band edges and the permittivity, and pydefect 0.10.1 for the correction", "known_error": "Twenty donors' levels were 0.15 eV from measured ones on average, but the seven deeper than 0.1 eV were 0.4 off and the worst 1.4; formation energies were 0.5 eV off for Schottky and Frenkel pairs, nearly all in halides, and a like calculation of neutral oxygen vacancies was 0.8 eV off. All those tests but the oxygen vacancies' had VASP's energies for the supercells, and not our DFT code's. The cells weren't relaxed again in our DFT code, which would usually change the energies only slightly. A capture's relaxation and emission peak are more sensitive to that."}, "notes": ["Charges from +1 to −1 were calculated, in a supercell of 120 atoms whose images lie 11.0 Å apart. There, at one mean-value k-point, away from Γ, VASP relaxed eleven defect structures with PBEsol, and then, with r²SCAN, the best at each charge that the defect held. A relaxation stops, often at its first step in the second functional, once it is predicted to gain under 4 meV more in the first or 8 meV in the second, and that gain is counted. One that runs out of steps may have up to 50 meV left. The size correction (after Kumagai and Oba) uses a static permittivity of 9.7 to 11.0 by axis.", "Aligned by the mean electrostatic potential, HSE06's valence-band top lies 0.92 eV below r²SCAN's, and its conduction-band bottom 0.28 eV above r²SCAN's, whose gap is 6.32 eV with the supercell's settings. The 4f electrons of Ho are held in the core, so any band edge, level or trapping that they would bring is left out. Unless it is said below, a deep level stays put while those edges move, so its depth changes by that edge's shift.", "The remaining notes are on the crystal's structure and ground state.", "Ho is calculated as trivalent, with its 4f electrons held in the core, so their moment and levels are left out. Its PAW file is pslibrary's, regenerated with an added f projector that was set by agreement with VASP.", "The gap in r²SCAN is usually too narrow, but the 4f levels that are left out, above all Pr's and Tb's, can really lie inside a wide gap, and make the real one narrower still."], "caution": "Some of these results are doubtful; see the notes after them.", "structure": {"cell": {"a": 9.276, "c": 7.208}, "sites": [["Ho", "3a", 0, 0, 0], ["Al", "9d", 0.5556, 0, 0], ["B", "3b", 0, 0, 0.5], ["B", "9e", 0.4433, 0, 0.5], ["O", "9e", 0.5916, 0, 0.5], ["O", "9e", 0.8512, 0, 0.5], ["O", "18f", 0.033, 0.2164, 0.1872]], "relaxed_in": "r²SCAN", "starting_structure": "a measured one from the Crystallography Open Database"}, "values": {"host_band_gap_eV": 7.53, "stable_charges": [1, 0, -1], "transition_levels": [{"charges": "+1/0", "above_valence_band_eV": 6.32, "below_conduction_band_eV": 1.21}, {"charges": "0/-1", "above_valence_band_eV": 6.61, "below_conduction_band_eV": 0.92}], "formation_energy_with_fermi_level_at_valence_band_top_eV": {"+1": -3.06, "0": 3.26, "-1": 9.87}, "formation_energy_with_fermi_level_in_mid_gap_eV": 0.7, "growth_for_these_energies": {"favours_the_defect": "most", "chemical_potentials_from_elements_at_0_K_eV": {"Si": -0.61, "Al": -2.05}, "in_equilibrium_with": ["solid HoBO₃ from the Materials Project", "solid HoB₃O₆ from the Materials Project", "solid B₆O from the Materials Project", "solid SiO₂ from the Materials Project"]}, "unpaired_electrons": {"+1": 0, "0": 1, "-1": 0}, "capture_of_a_carrier": {"charge_before": 0, "captures": "hole", "zero_phonon_line_eV": 6.32, "relaxation_energy_eV": 2.41, "mean_phonon_energy_meV": 88, "huang_rhys_factor": 27.2, "classical_barrier_to_nonradiative_capture_eV": 1.59, "emission_peak_if_radiative_eV": 3.91, "emission_width_at_300_K_eV": 1.12}}, "ground_state": {"method": "r²SCAN", "program": "our DFT code", "energy_above_hull_meV_per_atom": 0, "magnetic_order_without_4f_moments": "none"}, "notes_on_the_results": {"notes": ["The formation energies and levels are from single points in our DFT code with r²SCAN, at the same k-point, on the structures that VASP relaxed: the perfect cell's and the defect's at charges of +1, 0 and −1. The elements' energies are our DFT code's too, as the chemical potentials are. The structures, the spins, the orbitals that decide which states count and the relaxation that follows a capture are VASP's. So are r²SCAN's own gap and band edges above, and the energy by which the perfect crystal traps a carrier, which therefore compares only roughly with the energies here. Our DFT code holds the 4f electrons of Ho in the core too, with an f projector that was set by agreement with VASP.", "At a charge of +1, it has 6 O at 1.77 to 1.83 Å, where Al had 6 O at 1.86 to 1.93 Å. At a charge of 0, with one unpaired electron and 76% of the atoms' spin on one Ho and one B, it has 6 O at 1.75 to 1.86 Å, where Al had 6 O at 1.86 to 1.93 Å. At a charge of −1, it has 6 O at 1.72 to 1.88 Å, where Al had 6 O at 1.86 to 1.93 Å.", "At a charge of 0 the defect can capture a hole from the valence-band top, which frees 6.32 eV. The atoms then move, by 4.7 amu^½ Å in mass-weighted distance, and give 2.41 eV to phonons, so the emission peaks at 3.91 eV. Of that relaxation, 0.39 eV is the correction for the cell's size, mostly for the ions' polarisation beyond it. The motion and its forces are only those within the cell. By the forces that set off that motion, the phonons' mean energy is 88 meV, and so the Huang–Rhys factor is 27. That makes the band 1.09 eV wide at half its height in the cold, and 1.12 eV at 300 K. The two states' parabolas cross 1.6 eV up, which is the classical barrier to capture without light. Any error in HSE06's gap passes into these energies. Stiff modes rule the phonons' mean energy, so the Huang–Rhys factor is a lower bound. The hole is taken from its band's edge, though by this method it first traps itself in this crystal, by 1.00 eV, which would lower the zero-phonon line by as much. In our tests in GaN, this method's emission peaks were 0.15 to 0.9 eV too low.", "O₂ is taken as no richer than at 1000 K and 1 bar, and all else is at 0 K. With the Fermi level less than 3.06 eV above the valence-band top its energy is below zero, so it would form until it had pushed the Fermi level back.", "By this method, the last electron at a charge of −1 is bound hardly more deeply, if at all, than one that traps itself in the perfect crystal, which gains 1.22 eV with its self-interaction avoided. So it may belong or pass to the host, and that charge may not be stable. Only the nearest neighbours are listed, so longer bonds may be left out. HSE06 often makes so wide a gap too narrow, by a few tenths of an eV or, in the widest, by over 2 eV, so levels may lie further from one edge or both than is given, and one just inside the true gap may be missed. The edges' error also passes into the formation energies of charged states, and of those with a shallow or localised carrier."]}, "run_times": {"this_property": ["Our DFT code, r²SCAN single point (20 atoms, 4×4×4 k-mesh): 17 s on 4 vCPUs (Intel Xeon).", "Our DFT code, HSE06 single point with band energies (20 atoms, 28 k-points, bands at 4 k-points): 47 s on 16 vCPUs (Intel Xeon).", "Our DFT code, r²SCAN single point with band energies (20 atoms, 100 k-points, bands at 4 k-points): 16 s on 4 vCPUs (Intel Xeon).", "Our DFT code, r²SCAN DFPT Γ-point phonons, permittivity and Born charges with their ground state (20 atoms, 4×4×4 k-mesh): 4.5 min on 16 vCPUs (AMD EPYC).", "pydefect, finite-size charge corrections, 12 runs: 2 to 3 s each on 4 vCPUs, summing to 29 s.", "Our DFT code, r²SCAN single point, 4 runs (120 atoms, 1 k-point): from 8 s (charged cell) to 29 s on 16 vCPUs (Intel Xeon), summing to 59 s.", "Its runs, timed or not, include those on the perfect crystal, and any on an element, but not those behind its hull of competing phases."]}}